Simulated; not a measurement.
{"subject": "SnO₂ with As on 4.17% of the Sn sites (1.1×10²¹ cm⁻³)", "series": ["Dopants on 4.17% of the Sn sites of SnO₂ (1.1×10²¹ cm⁻³)", "As on Sn in SnO₂"], "host": {"name": "SnO₂", "space_group": "P4_2/mnm", "conventional_vectors_ang": {"a": [4.759, 0.0, 0.0], "b": [0.0, 4.759, 0.0], "c": [0.0, 0.0, 3.201]}, "about": "Its lattice was relaxed beforehand in our DFT code, with r²SCAN.", "conduction_edge_at": "Γ", "valence_edge_at": "Γ"}, "cell": {"about": "One neutral dopant in a periodic cell with the undoped lattice, so the dopants form an ordered array, all of them substitutional, with no pairs, clusters or compensating defects. It doesn't show whether so much can be dissolved, or how much of it would be active in a real sample. In particular, one neutral dopant can't form a negative DX centre by taking another's electron.", "formula": "Sn23O48As", "nearest_dopants_apart_ang": 9.5, "vectors_ang": [[0.0, 9.519, 0.0], [-9.519, 0.0, 0.0], [4.759, 4.759, 9.603]]}, "structure": {"method": "r²SCAN in VASP 6.6.1 (our patched build), on a k-mesh of 3×3×3, through Γ, with our own optimiser. PBEsol first relaxed 6 starts with no symmetry in a cell of 72 atoms: the dopant on its site, with its neighbours moved out or in, with a bond broken in either of two ways, and shaken. r²SCAN then relaxed the lowest few there, each with the symmetry that it nearly had, and the best once more with no symmetry and a bond stretched. A form with less symmetry is taken only if it's lower by about 0.03 eV. In r²SCAN, a dopant whose valence differs from the replaced atom's began with a moment, and unless one is given lost it, or was lower without it. A hybrid's own relaxation, which wasn't run, might trap a carrier that this leaves free.", "site": "Sn site, beside 6 O", "point_group": "mmm", "keeps_the_site's_symmetry": true, "dopant's_move_ang": 0.0, "bonds_ang": ["O 1.910", "O 1.910", "O 1.910", "O 1.910", "O 1.919", "O 1.919"], "the_replaced_atom's_bonds_ang": ["O 2.058", "O 2.058", "O 2.067", "O 2.067", "O 2.067", "O 2.067"], "atoms_near_the_dopant_ang": ["As 0.000 0.000 0.000", "O -0.878 0.878 1.450", "O 0.878 -0.878 1.450", "O -0.878 0.878 -1.450", "O 0.878 -0.878 -1.450", "O 1.357 1.357 0.000", "O -1.357 -1.357 0.000", "Sn 0.000 0.000 -3.166", "Sn 0.000 0.000 3.166", "O -3.325 1.467 0.000", "O -1.467 3.325 0.000", "O 1.467 -3.325 0.000", "O 3.325 -1.467 0.000", "Sn 2.357 2.357 1.598", "Sn 2.357 2.357 -1.598", "Sn -2.357 -2.357 1.598", "Sn -2.357 -2.357 -1.598", "Sn -2.376 2.376 1.584", "Sn -2.376 2.376 -1.584", "Sn 2.377 -2.376 1.584", "Sn 2.376 -2.377 -1.584", "O 1.442 1.442 -3.196", "O -1.442 -1.442 3.196", "O -1.442 -1.442 -3.196", "O 1.442 1.442 3.196"]}, "lattice_strain": {"method": "r²SCAN in VASP 6.6.1 (our patched build): the doped cell's stress, less the undoped cell's and corrected for the plane waves' cutoff and the forces left on its atoms, over the host's stiffness. This is the strain that would free the cell, to first order, averaged over the dopant's orientations. It includes the free carriers' own effect. The bands below are at the undoped lattice, and the gap's further change is the undoped host's under this strain, in r²SCAN.", "known_error": "Against measured lattices, for 17 dopants in Si, Ge, diamond, GaAs, GaSb and two oxides, the median error in the strain over the dopants' density was 0.25 Å³, or 9%, with every sign right, which passed our check. In those oxides, Nb's in SrTiO₃ was 1% too large, and Sn's in In₂O₃ 37% too small. It has no layered host.", "mean_linear_strain_percent": -0.111, "by_axis_percent": {"across c": -0.101, "along c": -0.131}, "linear_strain_over_the_dopants'_density_ang3": -0.97, "gap's_further_change_eV": 0.039}, "bands": {"method": "Each method is a self-consistent run in VASP 6.6.1 (our patched build) on the structure above, with a Gaussian smearing of 0.08 eV and no spin–orbit coupling. Our own script unfolds its orbitals by projecting them on the host's Bloch states. A doped cell's band edge is where most of the weight of the host's edge state has gone, so the dopant's own states may lie in the gap beyond it. Where the dopant splits degenerate states, an edge or valley is the mean of those that fold onto one k-point of the cell. Changes are from the same cell with no dopant, and an edge's own shift is against the mean potential at the cores of the host's atoms beyond the dopant's neighbours. A share on an atom is that of the weight within all the atoms' spheres. Carriers count as free where over half of their orbital (or 35%, if that gives a whole number of them) lies on the host's few states nearest the edge, or nearly all on its nearest dozen, and the edge itself holds some. Two filled orbitals that share one such state evenly count as one. The plane waves reach 430 eV, with the PAW files As_GW, O_GW and Sn_d. The undoped host's Fermi surface for that many carriers comes from fine k-meshes of its primitive cell, in the same method, at 0 K, and gives the rigid bands' values. The unfolded band's shift and slope at one pair of k-points then give the values with the dopant, and those with the same carriers in a uniform background in its place. Those points lie away from the array's Bragg planes, on HSE06's surface for the nearest of 0.5, 1, 2 or 3 carriers in the cell. An ordered array also slows an orbital just by mixing in the host's states that it folds nearby, as a random alloy wouldn't. So the slope is divided by that which the same mixture of up to 14 of the nearest would have in the rigid bands. The Fermi level and the edges keep the array's repulsion between those states, except among nearly level ones, whose mean is taken. The optical mass is ne²/ε₀ωp², with ωp unscreened, so a measured plasma edge lies lower by about √ε∞. It has no enhancement by phonons. None of these functionals has the carriers' dynamical screening, which narrows a real doped crystal's gap, and only the hybrid has part of their exchange. The absorption edge is the lowest vertical transition that the carriers don't block, whether or not it's allowed, with no excitons or band tails. The band that holds no carriers is taken to shift as its edge does.", "known_error": "The masses missed our check against measured plasma energies: for 10 pairs of host and dopant, HSE06's median error was 32%, and the meta-GGAs' 19 to 34%. In HSE06, Mo in In₂O₃ got no mass, and counts as a miss. P in Ge was within 1%, Sn in In₂O₃ about 10% too light, C in GaAs 45% too heavy, and Nb in SrTiO₃ 65% too light. Two labs' masses for Al in ZnO themselves differ by a factor of 1.8. The rise of the absorption edge, or of the Fermi level over the valence edge, missed our check: for 10 donors in oxides and GaN, HSE06's was always above the measured one, by a median of 0.24 eV, or 82%, and the meta-GGAs' by 0.23 to 0.29 eV. It had the right order in 39 of the 41 pairs of one lab's samples that differ by over 0.05 eV. The gap's narrowing by carriers missed our check: for Si in β-Ga₂O₃ and Zn in GaAs, HSE06 gave only about 12% of that inferred from measurements, and the meta-GGAs about 5%. In our tests on F in ZnO and Al in Si, a cutoff of 620 eV with finer grids moved the meta-GGAs' change of gap, Fermi level and mass by at most 1%. For Al in 54 atoms of Si, a finer k-mesh moved HSE06's by 3%, 1% and under 1%. The array's shape matters. For 147 dopants in two shapes of cell, scaled to one concentration, r²SCAN's change of gap differed by a median of 0.012 eV (28% of it), and for one in ten by over 0.04 eV, or more than its own size. Between two shapes of cell, for 120 donors and acceptors in r²SCAN, the dopant's effect on the Fermi level differed by a median of 0.006 eV (2% of its depth), and for one in ten by over 0.04 eV (9%). Its effect on the mass differed by under 4% of the mass for nine in ten.", "HSE06, a screened hybrid": {"k_mesh": "2×2×2, shifted off Γ", "spin": "It was run without spin.", "outcome": "Each dopant gives 1 free electron to the host's conduction band, or 1.1×10²¹ cm⁻³.", "undoped_gap_eV": 2.828, "gap_change_eV": -0.437, "conduction_edge": {"shift_eV": -0.437, "weight_kept_percent": 91, "on_the_dopant_percent": 6.4, "split_between": [{"shift_eV": -0.437, "weight_percent": 90}, {"shift_eV": 2.166, "weight_percent": 8}]}, "valence_edge": {"shift_eV": 0.001, "weight_kept_percent": 99, "on_the_dopant_percent": 0.0}, "free_electrons": {"with_the_dopant": {"fermi_level_above_the_conduction_edge_eV": 1.266, "fermi_level_above_the_valence_edge_eV": 3.657, "absorption_edge's_rise_eV": 1.02, "optical_mass_in_electron_masses": 0.393, "unscreened_plasma_energy_eV": 2.01}, "undoped_in_a_uniform_background": {"gap_change_eV": -0.113, "fermi_level_above_the_conduction_edge_eV": 1.356, "absorption_edge's_rise_eV": 1.434, "optical_mass_in_electron_masses": 0.377, "unscreened_plasma_energy_eV": 2.05}, "undoped_with_rigid_bands": {"fermi_level_above_the_conduction_edge_eV": 1.317, "absorption_edge's_rise_eV": 1.507, "optical_mass_in_electron_masses": 0.386, "optical_mass_by_axis": {"across c": 0.416, "along c": 0.338}, "unscreened_plasma_energy_eV": 2.03, "states_at_the_fermi_level_per_eV_cm3": 1.7e+21}}, "band_at_the_fermi_surface": {"slope_over_the_undoped_band's": 0.98, "with_only_the_seven_nearest_put_down_to_the_array": 0.97, "with_the_array's_own_slowing": 0.81, "weight_kept_percent": 71, "on_the_dopant_percent": 13.0, "mostly_in_its_shell": "s", "on_the_replaced_atom_when_undoped_percent": 2.3}, "notes": ["The dopant's effect on the Fermi level's depth is uncertain, as another method's note shows."]}, "r²SCAN, a meta-GGA": {"k_mesh": "4×4×4, shifted off Γ", "spin": "It was run without spin.", "outcome": "Each dopant gives 1 free electron to the host's conduction band, or 1.1×10²¹ cm⁻³.", "undoped_gap_eV": 1.787, "gap_change_eV": -0.333, "conduction_edge": {"shift_eV": -0.329, "weight_kept_percent": 90, "on_the_dopant_percent": 6.5, "split_between": [{"shift_eV": -0.329, "weight_percent": 90}, {"shift_eV": 2.017, "weight_percent": 8}]}, "valence_edge": {"shift_eV": 0.004, "weight_kept_percent": 99, "on_the_dopant_percent": 0.0}, "free_electrons": {"with_the_dopant": {"fermi_level_above_the_conduction_edge_eV": 1.199, "fermi_level_above_the_valence_edge_eV": 2.654, "absorption_edge's_rise_eV": 1.057, "optical_mass_in_electron_masses": 0.432, "unscreened_plasma_energy_eV": 1.91}, "undoped_in_a_uniform_background": {"gap_change_eV": -0.007, "fermi_level_above_the_conduction_edge_eV": 1.297, "absorption_edge's_rise_eV": 1.481, "optical_mass_in_electron_masses": 0.404, "unscreened_plasma_energy_eV": 1.98}, "undoped_with_rigid_bands": {"fermi_level_above_the_conduction_edge_eV": 1.293, "absorption_edge's_rise_eV": 1.484, "optical_mass_in_electron_masses": 0.405, "optical_mass_by_axis": {"across c": 0.435, "along c": 0.356}, "unscreened_plasma_energy_eV": 1.98, "states_at_the_fermi_level_per_eV_cm3": 1.8e+21}, "rigid_bands'_change_with_spin_orbit_coupling": {"fermi_level's_depth_eV": -0.001, "optical_mass_percent": 0}}, "band_at_the_fermi_surface": {"slope_over_the_undoped_band's": 0.94, "with_only_the_seven_nearest_put_down_to_the_array": 0.92, "with_the_array's_own_slowing": 0.75, "weight_kept_percent": 67, "on_the_dopant_percent": 14.0, "mostly_in_its_shell": "s", "on_the_replaced_atom_when_undoped_percent": 2.2}, "notes": ["The dopant's effect on the Fermi level's depth is uncertain. Against the uniform background it's -0.10 eV by the sampled k-points, but -0.16 eV by the two cells' own k-meshes, of a depth of 1.20 eV.", "The mass with the dopant is rough, and may change much with the cell, since the band keeps only 67% of its weight at the sampled k-points."]}, "TASK, a meta-GGA made for band gaps": {"k_mesh": "4×4×4, shifted off Γ", "spin": "It was run without spin.", "outcome": "Each dopant gives 1 free electron to the host's conduction band, or 1.1×10²¹ cm⁻³.", "undoped_gap_eV": 2.653, "gap_change_eV": -0.403, "conduction_edge": {"shift_eV": -0.388, "weight_kept_percent": 88, "on_the_dopant_percent": 8.2, "split_between": [{"shift_eV": -0.388, "weight_percent": 87}, {"shift_eV": 1.808, "weight_percent": 10}]}, "valence_edge": {"shift_eV": 0.016, "weight_kept_percent": 98, "on_the_dopant_percent": 0.0}, "free_electrons": {"with_the_dopant": {"fermi_level_above_the_conduction_edge_eV": 1.072, "fermi_level_above_the_valence_edge_eV": 3.321, "absorption_edge's_rise_eV": 0.862, "optical_mass_in_electron_masses": 0.447, "unscreened_plasma_energy_eV": 1.88}, "undoped_in_a_uniform_background": {"gap_change_eV": -0.021, "fermi_level_above_the_conduction_edge_eV": 1.215, "absorption_edge's_rise_eV": 1.388, "optical_mass_in_electron_masses": 0.412, "unscreened_plasma_energy_eV": 1.96}, "undoped_with_rigid_bands": {"fermi_level_above_the_conduction_edge_eV": 1.21, "absorption_edge's_rise_eV": 1.403, "optical_mass_in_electron_masses": 0.413, "optical_mass_by_axis": {"across c": 0.442, "along c": 0.366}, "unscreened_plasma_energy_eV": 1.96, "states_at_the_fermi_level_per_eV_cm3": 1.8e+21}}, "band_at_the_fermi_surface": {"slope_over_the_undoped_band's": 0.92, "with_only_the_seven_nearest_put_down_to_the_array": 0.91, "with_the_array's_own_slowing": 0.67, "weight_kept_percent": 59, "on_the_dopant_percent": 18.0, "mostly_in_its_shell": "s", "on_the_replaced_atom_when_undoped_percent": 2.3}, "notes": ["The dopant's effect on the Fermi level's depth is uncertain. Against the uniform background it's -0.14 eV by the sampled k-points, but -0.23 eV by the two cells' own k-meshes, of a depth of 1.07 eV.", "The mass with the dopant is rough, and may change much with the cell, since the band keeps only 59% of its weight at the sampled k-points."]}, "LAK, a meta-GGA made for gaps and bonding": {"k_mesh": "4×4×4, shifted off Γ", "spin": "It was run without spin.", "outcome": "Each dopant gives 1 free electron to the host's conduction band, or 1.1×10²¹ cm⁻³.", "undoped_gap_eV": 2.197, "gap_change_eV": -0.356, "conduction_edge": {"shift_eV": -0.348, "weight_kept_percent": 90, "on_the_dopant_percent": 7.0, "split_between": [{"shift_eV": -0.348, "weight_percent": 89}, {"shift_eV": 1.94, "weight_percent": 9}]}, "valence_edge": {"shift_eV": 0.007, "weight_kept_percent": 99, "on_the_dopant_percent": 0.0}, "free_electrons": {"with_the_dopant": {"fermi_level_above_the_conduction_edge_eV": 1.137, "fermi_level_above_the_valence_edge_eV": 2.978, "absorption_edge's_rise_eV": 0.973, "optical_mass_in_electron_masses": 0.437, "unscreened_plasma_energy_eV": 1.9}, "undoped_in_a_uniform_background": {"gap_change_eV": -0.002, "fermi_level_above_the_conduction_edge_eV": 1.253, "absorption_edge's_rise_eV": 1.443, "optical_mass_in_electron_masses": 0.407, "unscreened_plasma_energy_eV": 1.97}, "undoped_with_rigid_bands": {"fermi_level_above_the_conduction_edge_eV": 1.25, "absorption_edge's_rise_eV": 1.442, "optical_mass_in_electron_masses": 0.408, "optical_mass_by_axis": {"across c": 0.438, "along c": 0.358}, "unscreened_plasma_energy_eV": 1.97, "states_at_the_fermi_level_per_eV_cm3": 1.8e+21}}, "band_at_the_fermi_surface": {"slope_over_the_undoped_band's": 0.93, "with_only_the_seven_nearest_put_down_to_the_array": 0.92, "with_the_array's_own_slowing": 0.72, "weight_kept_percent": 65, "on_the_dopant_percent": 15.0, "mostly_in_its_shell": "s", "on_the_replaced_atom_when_undoped_percent": 2.3}, "notes": ["The dopant's effect on the Fermi level's depth is uncertain. Against the uniform background it's -0.12 eV by the sampled k-points, but -0.18 eV by the two cells' own k-meshes, of a depth of 1.14 eV.", "The mass with the dopant is rough, and may change much with the cell, since the band keeps only 65% of its weight at the sampled k-points."]}, "agreement": "The methods agree on the number of free carriers. At the undoped lattice the gap narrows in HSE06, r²SCAN, TASK and LAK. Against the rigid bands', the optical mass changes by no more than 8% in HSE06, r²SCAN and LAK, and rises in TASK. That difference may be due to the correction for the array, rather than to the functionals."}, "run_times": ["PBEsol relaxation of a doped cell in VASP, 6 runs (72 atoms): 323 to 710 s each on 8 vCPUs (AMD EPYC, Intel Xeon).", "r²SCAN relaxation of a doped cell in VASP, 2 runs (72 atoms): 559 to 2,911 s each on 32 vCPUs (AMD EPYC).", "r²SCAN bands of the doped cell in VASP (72 atoms): 829 s on 32 vCPUs (AMD EPYC).", "r²SCAN stress of the doped cell in VASP (72 atoms): 858 s on 32 vCPUs (AMD EPYC).", "r²SCAN stress of the undoped cell in VASP (72 atoms): 1,057 s on 32 vCPUs (AMD EPYC).", "r²SCAN bands of the undoped cell in VASP (72 atoms): 1,164 s on 32 vCPUs (AMD EPYC).", "r²SCAN bands of the undoped cell with carriers in a uniform background in VASP (72 atoms): 781 s on 32 vCPUs (AMD EPYC).", "TASK bands of the doped cell in VASP (72 atoms): 854 s on 32 vCPUs (AMD EPYC).", "TASK bands of the undoped cell in VASP (72 atoms): 666 s on 32 vCPUs (AMD EPYC).", "TASK bands of the undoped cell with carriers in a uniform background in VASP (72 atoms): 576 s on 32 vCPUs (AMD EPYC).", "LAK bands of the doped cell in VASP (72 atoms): 1,152 s on 32 vCPUs (AMD EPYC).", "LAK bands of the undoped cell in VASP (72 atoms): 1,071 s on 32 vCPUs (Intel Xeon).", "LAK bands of the undoped cell with carriers in a uniform background in VASP (72 atoms): 673 s on 32 vCPUs (AMD EPYC).", "HSE06 bands of the doped cell in VASP (72 atoms): 6,196 s on 32 vCPUs (Intel Xeon).", "HSE06 bands of the undoped cell in VASP (72 atoms): 6,934 s on 32 vCPUs (AMD EPYC).", "HSE06 bands of the undoped cell with carriers in a uniform background in VASP (72 atoms): 5,970 s on 32 vCPUs (AMD EPYC)."]}